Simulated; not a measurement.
{"formula": "RbMn5Se8", "space_group": "C2/m", "property": "orbital make-up of the electronic states", "method": {"name": "r²SCAN, with Löwdin's projections of the states", "program": "our DFT code", "known_error": "In our tests on 61 crystals, our DFT code and VASP agreed within 0.05 eV on a centre and 1 point on a share nine times in ten, but another choice of orbitals often changes a share by 10 to 60% of itself, and typically moves a centre by 0.1 eV, or by 0.3 for an early metal's d and 0.7 for a metal's p."}, "notes": ["Our DFT code projects the states on free atoms' orbitals, made orthogonal by Löwdin's method, and our own script averages over energy, so counts and shares are approximate.", "A shell's centre is the mean energy of the middle 80% of its filled states, over all its element's atoms, and its marks are the means around their 10% and 90% points. Its count includes its share of the bonds, so a formally empty shell has one too.", "Energies are from the Fermi level, and states are counted down to −12 eV, or −17 for Rb 4p and Se 4p. A shell may have gaps between its marks, so its centre is a mean and needn't be a level. Weight in a distant band can pull a mark far out, and the centre too.", "Densities of states are of both spins, and are converged to about 5%, except beside narrow peaks and in dips. Those at the Fermi level are averaged over about 0.1 eV, so beside a steep edge they take in its tail.", "The empty d shell of Rb isn't projected on, though those of Ca, Sr and Ba are. So the other atoms' figures take in part of that weight, and can read up to about a fifth higher than they would beside one of those three.", "The rest of the states lies in shells that aren't named, such as most elements' outer s, or in no orbital, as between the atoms. Most metals' empty p shells aren't projected on, so their neighbours' counts and shares take in part of that weight.", "These states are calculated without spin–orbit coupling, which would split Rb 4p and Se 4p.", "The remaining notes are on the crystal's structure and ground state.", "Without a U, r²SCAN can turn an insulating sulfide or selenide with moments into a metal, as r²SCAN did GaV₄S₈ in our tests, though most such metals had no gap in HSE06 either.", "r²SCAN can give a metal moments that are too large, or that the real one lacks, and can choose the wrong order.", "r²SCAN's large moments on Mn made several metals' volumes over 5% too large in our tests."], "values": {"filled_shells": {"Rb 4p": {"electrons_per_atom": 6.0, "centre_eV": -11.5, "lower_mark_eV": -11.8, "upper_mark_eV": -11.4}, "Mn 3d": {"electrons_per_atom": 5.3, "centre_eV": -3.62, "lower_mark_eV": -4.8, "upper_mark_eV": -1.9}, "Se 4p": {"electrons_per_atom": 4.8, "centre_eV": -3.14, "lower_mark_eV": -5.3, "upper_mark_eV": -1.0}}, "states_at_the_fermi_level_per_eV_per_atom": 0.45, "mean_states_per_eV_per_atom_in_ranges_from_the_fermi_level": {"−1.5 to 0 eV": 0.38, "−0.3 to 0 eV": 0.37, "0 to 0.3 eV": 0.4, "0 to 1.5 eV": 0.44}, "shares_at_the_fermi_level_percent": {"Se 4p": 70, "Mn 3d": 25, "the rest": 5}, "states_at_the_fermi_level_per_eV_per_atom_of_its_element": {"Mn 3d": 0.32, "Se 4p": 0.56}}, "structure": {"cell": {"a": 19.073, "b": 3.757, "c": 9.151, "beta": 104.38}, "sites": [["Rb", "2a", 0, 0, 0], ["Mn", "2d", 0, 0.5, 0.5], ["Mn", "4i", 0.158, 0, 0.4772], ["Mn", "4i", 0.2051, 0, 0.8406], ["Se", "4i", 0.073, 0, 0.6571], ["Se", "4i", 0.2622, 0, 0.3433], ["Se", "4i", 0.3332, 0, 0.0085], ["Se", "4i", 0.4161, 0, 0.6738]], "relaxed_in": "r²SCAN", "starting_structure": "a calculated one, made by putting other elements into a structure from the Materials Project or the Crystallography Open Database and relaxing it with the learned potential PET-OMat"}, "ground_state": {"method": "r²SCAN", "program": "our DFT code", "energy_above_hull_meV_per_atom": 16, "magnetic_order": "ferromagnetic"}, "notes_on_the_results": {"notes": ["Within 1.5 eV of the Fermi level the density of states, per eV and atom and averaged over about 0.1 eV, is highest (0.83) at the upper end of that range. Within 1.5 eV of the Fermi level it is lowest (0.28) at −0.35 eV."]}, "run_times": {"this_property": ["Our DFT code, r²SCAN single point with density of states (14 atoms, 400 k-points, 2,592-point k-mesh for the density of states, spin-polarised): 7.2 min on 16 vCPUs (Intel Xeon)."]}}